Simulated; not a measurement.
{"formula": "BaNiP2O7", "space_group": "P-1", "property": "refractive index and optical absorption", "method": {"name": "r²SCAN+U by independent particles, moved to HSE06's gap, without excitons, local fields, phonons or spin–orbit coupling", "program": "dft", "known_error": "We have no test on magnets, and in our tests on 54 other crystals with direct gaps over 1.2 eV, it missed the refractive index measured below the gap by 3% on average."}, "notes": ["In a magnet one shift for all transitions is crude, and those within an ion's own shell, which colour many such crystals, are missing.", "The onsets share the error of HSE06's gap. In our tests on 44 magnetic insulators of 3d metals, HSE06 missed the measured gap, mostly an edge of absorption, by 0.7 eV on average, and was usually too wide.", "The remaining notes are on the crystal's structure and ground state.", "In our tests on oxides of divalent Mn or Ni, the gap in r²SCAN with a U was mostly too narrow, by up to 1.8 eV.", "r²SCAN+U can choose the wrong magnetic order, or give one to a crystal that really has none."], "structure": {"cell": {"a": 5.296, "b": 7.297, "c": 7.599, "alpha": 101.94, "beta": 91.8, "gamma": 95.33}, "sites": [["Ba", "2i", 0.1927, 0.2777, 0.4332], ["Ni", "2i", 0.1786, 0.1244, 0.9021], ["P", "2i", 0.2953, 0.6941, 0.9], ["P", "2i", 0.3128, 0.7706, 0.2843], ["O", "2i", 0.0902, 0.8923, 0.2979], ["O", "2i", 0.1077, 0.8483, 0.9108], ["O", "2i", 0.2093, 0.5266, 0.7554], ["O", "2i", 0.2748, 0.6286, 0.0898], ["O", "2i", 0.3028, 0.652, 0.4251], ["O", "2i", 0.4321, 0.2217, 0.1076], ["O", "2i", 0.4307, 0.114, 0.7088]], "relaxed_in": "r²SCAN+U (U = 2.4 eV on Ni)", "starting_structure": "a calculated one from the Materials Project"}, "values": {"refractive_index_at_long_wavelengths": 1.68, "electronic_permittivity": 2.84, "refractive_index_at_589_nm": 1.7, "refractive_index_at_589_nm_by_polarisation": {"at 6° from b": 1.69, "at 19° from c": 1.7, "at 23° from a": 1.71}, "birefringence_at_long_wavelengths": 0.028, "birefringence_at_589_nm": 0.029, "abbe_number": 65, "onset_of_direct_absorption_at_1_per_μm_eV": 5.14, "onset_above_band_gap_eV": 0.01, "onset_of_direct_absorption_at_10_per_μm_eV": 6.49, "direct_absorption_at_589_nm_per_μm": 0, "efficiency_of_an_ideal_solar_cell_0.5_μm_thick_by_direct_absorption_percent": 0.0}, "ground_state": {"method": "r²SCAN+U", "program": "dft", "energy_above_hull_meV_per_atom": 0, "magnetic_order": "antiferromagnetic"}, "notes_on_the_results": {"notes": ["Every transition is moved up by 1.22 eV, which makes the least direct gap 5.14 eV, as in HSE06. That is also its band gap, to within 0.02 eV.", "The transition across r²SCAN+U's least direct gap is weak: its Kane energy 2|p|²/m is 0.02 eV, as a mean over polarisations. No transition at that point up to 3.0 eV higher has a mean Kane energy of 1 eV.", "Some polarisation reaches 1 per μm at 5.14 eV, and at 5.41 eV all of them do, a spread of 0.27 eV. The first polarisation lies nearly perpendicular to the ac plane and the last at 48° from a, 72° apart. In between, the strongest absorption falls back to 0.82 per μm, at 5.24 eV.", "Up to 12 eV, the mean ε₂, smoothed, has a peak of 0.56 at 6.7 eV."]}, "run_times": {"this_property": ["HSE06 single point with band energies (44 atoms, 12 k-points, bands at 8 k-points, spin-polarised): 2.5 min on 16 vCPUs (AMD EPYC).", "r²SCAN+U single point with independent-particle optics, 2 runs (44 atoms, 75 k-points, spin-polarised): 2.9 min (1 k-point for the optics, 114 empty bands) and 45 min (165 empty bands) on 16 vCPUs (AMD EPYC).", "Together these used 14 vCPU-hours."]}}